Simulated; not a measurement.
{"property": "hyperfine couplings of a paramagnetic defect, as ESR and ENDOR would see them", "host": "4H-SiC", "formula": "SiC", "defect": "Be on a site of Si next to an interstitial O", "symbol": "Be_Si–O_i", "charge": -1, "spin_S": "1/2", "lies_on": "the quasi-cubic site of Si", "method": "Every coupling is calculated by DFT, and not measured, in the plane-wave PAW program VASP 6.6.1 (a patched build), with the tensors as in Szász, Hornos, Marsman and Gali (Phys. Rev. B 88, 075202). Each is under its method's name: the screened hybrid HSE06; DD-PBE0, an unscreened hybrid with a share of 1/ε∞ = 0.151 of exact exchange (with ε∞ from r²SCAN in our DFT code); the meta-GGA r²SCAN; or the GGA PBEsol. With less exact exchange a trapped carrier tends to spread further. The cell has 160 sites, on r²SCAN's lattice from our DFT code, with the Γ point alone, a cutoff of 400 eV and the PAW files Be_sv, C, O and Si_GW. The starting structure and the spin came from an earlier search over sites, shapes and spins, in r²SCAN and HSE06 in our DFT code. HSE06 relaxed it at that spin, aiming at forces under 0.05 eV/Å. Each method was then made self-consistent at that one structure and spin, from HSE06's orbitals. To show the one k-point's error, which is probably smaller in the hybrids, PBEsol was also run on a 2×2×2 Monkhorst–Pack mesh. The contact term includes VASP's perturbative term for the core's polarisation at C and O, which VASP finds with a GGA's potential in every method. It leaves out the frozen core's polarisation at Si. The calculation is scalar-relativistic, with no spin–orbit coupling, and so has no g shift and no orbital term. It has no vibrations either. Nuclear spins, moments and abundances are from EasySpin's table, after Stone (IAEA INDC(NDS)-0658 and 0650).", "lab_check": "For nuclei other than transition-metal guests' own, the method passed its check against 73 measured couplings of 45 centres: HSE06's median error in a coupling's size was 7%, with 65 within 30%. DD-PBE0's was 7%, r²SCAN's 10% and PBEsol's 19%. HSE06's median error in 16 measured quadrupole couplings' sizes was 8%, and 58 of 71 centres had the point group of their source's model. Signs weren't checked, and many of the measured values were read from abstracts or from others' tables. Another 8 measured centres have no finished calculation.", "known_error": "In tests in HSE06 on a few centres, the largest coupling of the atom with the most spin changed by up to 7% in a cell twice as large (5 centres, in SiC, AlN, Si₃N₄ and HfO₂), by up to 3% with a higher cutoff and finer grids (9 centres), and by under 1% when relaxed further (10). In the first two of those tests, weaker couplings changed by up to 11% and 6%. All of those were at the Γ point. For five more centres in smaller cells of InGaZnO₄, In₂O₃ and ZnO, three of them at a mean-value point, the higher cutoff and finer grids changed none by over 4%. In narrower gaps the spin reaches further, and the errors are larger: for Se⁺ in Si, in PBEsol, 512 sites on a mesh changed the nearest Si's coupling by about 20%, and a weaker one by over a factor of two. Each PAW file was tested on a few small radicals or free ions, against all-electron X2C in PySCF in the same functional, with the coupling's operator by our own code. Each isotope below has VASP's error in a for the worst test with s-like spin, and for the worst with pure p or d spin, whose a comes from polarisation alone, where there was such a test. Those errors are percentages of the all-electron HSE06 value, and a positive one lies on the side away from zero. With p or d spin, much of r²SCAN's and PBEsol's difference from HSE06 in a is this error in the core's treatment, so b and the atoms' spins compare the functionals more fairly. The field gradients weren't tested in that way. Quadrupole couplings of B, Zn, Ga, Ge and In may be somewhat off. Searching 61 defects again, with three times the random moves, found a lower state at 7 of their 183 stable charges (4%).", "definitions": "Couplings are for H = S·A·I, with the state's whole spin S, and include the sign of the isotope's magnetic moment. The isotropic part a is the contact term. The axial part b is half of the dipolar principal value of largest size, so an axial tensor has a + 2b along its axis and a − b across it. At g = 2, 28.0 MHz splits a line by 1 mT. Vzz is the electric field gradient's principal value of largest size, and η is |Vxx − Vyy|/|Vzz|. In the methods other than HSE06, b and Vzz are from the principal values whose axes lie nearest to HSE06's. An atom's spin is the net spin, in electrons, of all the space that is nearer to it than to any other atom, so a vacancy's is shared among its neighbours. The parts by angular momentum are those within its PAW sphere, which misses much of a diffuse orbital and can take in some of a neighbour's. Places are in Å from the defect's middle. They and the axes are in the Cartesian frame of the primitive cell below. A small v is a vacancy.", "notes": ["The quadrupole coupling of Be may be somewhat too large, through its PAW file.", "In r²SCAN the a of Be is a little rough. "], "structure_in_HSE06": {"in_words": "One O lies 0.85 Å from a 4-fold site of C, with 1 C at 1.36 Å, 1 Si at 1.67 Å and 1 Be at 1.78 Å. One Be lies on a 4-fold site of Si, with 1 O at 1.78 Å and 3 C at 1.82 to 1.92 Å. Those two atoms are 1.78 Å apart. Of the host's other atoms, these have drawn apart: Si–C from 1.90 to 2.49 Å.", "atoms_as_element_x_y_z_spin": ["O 0.60 0.35 -0.56 0.08", "Be -0.60 -0.35 0.56 0.00", "C 1.52 0.88 0.29 0.68", "Si 1.06 0.61 -2.15 0.01", "C -1.98 0.67 -0.05 0.00", "C -0.40 -2.05 -0.05 0.00", "C -0.34 -0.20 2.46 0.03", "C -0.46 -0.27 -2.67 0.01"]}, "spin_on_all_atoms_by_element": {"HSE06": {"Be": 0.0, "C": 0.84, "O": 0.08, "Si": 0.07}, "DD-PBE0": {"Be": 0.01, "C": 0.83, "O": 0.09, "Si": 0.08}, "r²SCAN": {"Be": 0.0, "C": 0.85, "O": 0.08, "Si": 0.07}, "PBEsol": {"Be": 0.01, "C": 0.8, "O": 0.09, "Si": 0.1}, "PBEsol on the mesh": {"Be": 0.01, "C": 0.8, "O": 0.09, "Si": 0.1}}, "isotopes": {"¹⁷O": {"I": "5/2", "γ/2π_MHz/T": -5.774, "Q_barn": -0.0256, "natural_abundance_percent": 0.038, "tests_on_radicals": {"with s-like spin": {"all_electron_a_in_HSE06_MHz": -275, "VASP's_error_percent": {"HSE06": 3, "r²SCAN": 15, "PBEsol": 6}}, "with pure p spin": {"all_electron_a_in_HSE06_MHz": -58.8, "VASP's_error_percent": {"HSE06": 5, "r²SCAN": 69, "PBEsol": 19}}, "VASP's_error_in_b_in_HSE06_percent": 2}}, "⁹Be": {"I": "3/2", "γ/2π_MHz/T": -5.983, "Q_barn": 0.0529, "natural_abundance_percent": 100.0, "tests_on_radicals": {"with s-like spin": {"all_electron_a_in_HSE06_MHz": -180, "VASP's_error_percent": {"HSE06": 0, "r²SCAN": -8, "PBEsol": 1}}, "VASP's_error_in_b_in_HSE06_percent": -4}}, "¹³C": {"I": "1/2", "γ/2π_MHz/T": 10.708, "natural_abundance_percent": 1.07, "tests_on_radicals": {"with s-like spin": {"all_electron_a_in_HSE06_MHz": 288, "VASP's_error_percent": {"HSE06": 1, "r²SCAN": 9, "PBEsol": 5}}, "with pure p spin": {"all_electron_a_in_HSE06_MHz": 83.2, "VASP's_error_percent": {"HSE06": 5, "r²SCAN": 40, "PBEsol": 19}}, "VASP's_error_in_b_in_HSE06_percent": 3}}, "²⁹Si": {"I": "1/2", "γ/2π_MHz/T": -8.465, "natural_abundance_percent": 4.6832, "tests_on_radicals": {"with s-like spin": {"all_electron_a_in_HSE06_MHz": -416, "VASP's_error_percent": {"HSE06": 1, "r²SCAN": -5, "PBEsol": 2}}, "with pure p spin": {"all_electron_a_in_HSE06_MHz": -145, "VASP's_error_percent": {"HSE06": 3, "r²SCAN": -15, "PBEsol": 8}}, "VASP's_error_in_b_in_HSE06_percent": -1}}}, "about_the_shells": "No symmetry was imposed on the runs. The approximate point group has those of the crystal's operations that keep the nearby atoms within 0.07 Å (0.2 Å in a flexible network, if its bonds match), and the main spins and their couplings within 15%, in HSE06 or on a mesh if one was run. Spins and tensors are averaged over it, since the supercell and its k-point often have less symmetry than the defect. Where they split like nuclei by more than that, the group found is too low. A shell is the nuclei of one element that lie about as far from the defect's middle and whose principal values match within about 5% of the largest, by symmetry or by chance. Its values are their mean, and its place, neighbours and axis are those of one of them. Only the defect's own atoms, those with the most spin and the most strongly coupled are given, and none that lies nearly as close to the defect's image in the next cell. The values are for one frozen structure, whose spin can be gathered on fewer atoms than ESR finds. A real centre that hops or tunnels between like distortions shows their average, and one on another of the host's sites may differ.", "approximate_point_group": "Cs", "shells": [{"nucleus": "¹⁷O", "count": 1, "role": "the defect's own", "place_Å": "0.60 0.35 -0.56", "from_the_nearest_atom_with_the_most_spin_Å": 1.36, "neighbours": "1 C at 1.36 Å, 1 Si at 1.67 Å and 1 Be at 1.78 Å", "spin_on_each_atom": {"HSE06": 0.084, "DD-PBE0": 0.085, "r²SCAN": 0.084, "PBEsol": 0.085, "PBEsol on the mesh": 0.085}, "spin_in_its_sphere_in_HSE06": {"s": 0.002, "p": 0.062}, "isotropic_a_MHz": {"HSE06": -13.6, "DD-PBE0": -12.2, "r²SCAN": -24.4, "PBEsol": -8.7, "PBEsol on the mesh": -8.83}, "core's_part_of_a_in_HSE06_MHz": 11.7, "axial_b_MHz": {"HSE06": -16.6, "DD-PBE0": -16.5, "r²SCAN": -15.9, "PBEsol": -16.0, "PBEsol on the mesh": -15.9}, "principal_values_in_HSE06_MHz": [-46.8, 3.86, 2.01], "axis_of_b_in_HSE06": "-0.63 -0.36 0.69", "quadrupole_coupling_eQVzz/h_MHz": {"HSE06": 8.37, "DD-PBE0": 8.28, "r²SCAN": 8.21, "PBEsol": 7.9, "PBEsol on the mesh": 7.88}, "η_in_HSE06": 0.64}, {"nucleus": "⁹Be", "count": 1, "role": "the defect's own", "place_Å": "-0.60 -0.35 0.56", "from_the_nearest_atom_with_the_most_spin_Å": 2.47, "neighbours": "1 O at 1.78 Å and 3 C at 1.82 to 1.92 Å", "spin_on_each_atom": {"HSE06": 0.004, "DD-PBE0": 0.005, "r²SCAN": 0.004, "PBEsol": 0.008, "PBEsol on the mesh": 0.009}, "spin_in_its_sphere_in_HSE06": {"s": 0.001, "p": -0.001}, "isotropic_a_MHz": {"HSE06": -1.21, "DD-PBE0": -1.32, "r²SCAN": -1.02, "PBEsol": -1.66, "PBEsol on the mesh": -1.63}, "axial_b_MHz": {"HSE06": -0.63, "DD-PBE0": -0.62, "r²SCAN": -0.62, "PBEsol": -0.58, "PBEsol on the mesh": -0.58}, "principal_values_in_HSE06_MHz": [-2.46, -0.83, -0.32], "axis_of_b_in_HSE06": "0.83 0.48 -0.30", "quadrupole_coupling_eQVzz/h_MHz": {"HSE06": 1.39, "DD-PBE0": 1.38, "r²SCAN": 1.35, "PBEsol": 1.34, "PBEsol on the mesh": 1.33}, "η_in_HSE06": 0.52}, {"nucleus": "¹³C", "count": 1, "role": "the one with the most spin in HSE06", "place_Å": "1.52 0.88 0.29", "neighbours": "1 O at 1.36 Å and 2 Si at 1.81 Å", "spin_on_each_atom": {"HSE06": 0.679, "DD-PBE0": 0.659, "r²SCAN": 0.677, "PBEsol": 0.599, "PBEsol on the mesh": 0.6}, "spin_in_its_sphere_in_HSE06": {"s": 0.023, "p": 0.361}, "isotropic_a_MHz": {"HSE06": 76.3, "DD-PBE0": 67.4, "r²SCAN": 128, "PBEsol": 52.7, "PBEsol on the mesh": 53.1}, "core's_part_of_a_in_HSE06_MHz": -78.0, "axial_b_MHz": {"HSE06": 67.7, "DD-PBE0": 66.2, "r²SCAN": 70.2, "PBEsol": 59.5, "PBEsol on the mesh": 59.6}, "principal_values_in_HSE06_MHz": [212, 10.2, 6.85], "axis_of_b_in_HSE06": "-0.54 -0.31 0.79"}, {"nucleus": "²⁹Si", "count": 1, "place_Å": "1.06 0.61 -2.15", "from_the_nearest_atom_with_the_most_spin_Å": 2.49, "neighbours": "1 O at 1.67 Å and 3 C at 1.83 to 1.87 Å", "spin_on_each_atom": {"HSE06": 0.015, "DD-PBE0": 0.015, "r²SCAN": 0.014, "PBEsol": 0.017, "PBEsol on the mesh": 0.017}, "spin_in_its_sphere_in_HSE06": {"s": 0.005, "p": 0.003, "d": 0.006}, "isotropic_a_MHz": {"HSE06": -47.7, "DD-PBE0": -49.3, "r²SCAN": -51.3, "PBEsol": -52.8, "PBEsol on the mesh": -51.5}, "axial_b_MHz": {"HSE06": -2.25, "DD-PBE0": -2.26, "r²SCAN": -2.24, "PBEsol": -2.11, "PBEsol on the mesh": -2.15}, "principal_values_in_HSE06_MHz": [-52.2, -45.8, -45.2], "axis_of_b_in_HSE06": "-0.19 -0.11 0.97"}, {"nucleus": "²⁹Si", "count": 2, "place_Å": "2.87 -0.24 0.72", "from_the_nearest_atom_with_the_most_spin_Å": 1.81, "neighbours": "4 C at 1.81 to 1.88 Å", "spin_on_each_atom": {"HSE06": 0.008, "DD-PBE0": 0.009, "r²SCAN": 0.004, "PBEsol": 0.013, "PBEsol on the mesh": 0.013}, "spin_in_its_sphere_in_HSE06": {"s": -0.004, "p": -0.011, "d": 0.013}, "isotropic_a_MHz": {"HSE06": 35.5, "DD-PBE0": 32.2, "r²SCAN": 37.2, "PBEsol": 25.8, "PBEsol on the mesh": 25.7}, "axial_b_MHz": {"HSE06": 1.1, "DD-PBE0": 0.95, "r²SCAN": 1.25, "PBEsol": 0.73, "PBEsol on the mesh": 0.7}, "principal_values_in_HSE06_MHz": [37.7, 34.8, 34.1], "axis_of_b_in_HSE06": "0.78 -0.54 0.30"}, {"nucleus": "¹³C", "count": 1, "place_Å": "-0.34 -0.20 2.46", "from_the_nearest_atom_with_the_most_spin_Å": 3.06, "neighbours": "3 Si at 1.85 to 1.87 Å and 1 Be at 1.92 Å", "spin_on_each_atom": {"HSE06": 0.03, "DD-PBE0": 0.032, "r²SCAN": 0.031, "PBEsol": 0.038, "PBEsol on the mesh": 0.039}, "spin_in_its_sphere_in_HSE06": {"s": 0.004, "p": 0.015}, "isotropic_a_MHz": {"HSE06": 28.3, "DD-PBE0": 28.8, "r²SCAN": 31.0, "PBEsol": 31.0, "PBEsol on the mesh": 30.8}, "core's_part_of_a_in_HSE06_MHz": -2.37, "axial_b_MHz": {"HSE06": 2.86, "DD-PBE0": 3.0, "r²SCAN": 3.0, "PBEsol": 3.42, "PBEsol on the mesh": 3.61}, "principal_values_in_HSE06_MHz": [34.0, 25.6, 25.3], "axis_of_b_in_HSE06": "-0.26 -0.15 0.95"}, {"nucleus": "¹³C", "count": 2, "place_Å": "4.33 0.68 0.00", "from_the_nearest_atom_with_the_most_spin_Å": 2.83, "neighbours": "4 Si at 1.86 to 1.90 Å", "spin_on_each_atom": {"HSE06": 0.027, "DD-PBE0": 0.028, "r²SCAN": 0.028, "PBEsol": 0.03, "PBEsol on the mesh": 0.03}, "spin_in_its_sphere_in_HSE06": {"s": 0.003, "p": 0.013}, "isotropic_a_MHz": {"HSE06": 17.8, "DD-PBE0": 17.4, "r²SCAN": 19.3, "PBEsol": 16.6, "PBEsol on the mesh": 16.7}, "core's_part_of_a_in_HSE06_MHz": -2.42, "axial_b_MHz": {"HSE06": 2.91, "DD-PBE0": 2.98, "r²SCAN": 3.07, "PBEsol": 3.11, "PBEsol on the mesh": 3.02}, "principal_values_in_HSE06_MHz": [23.6, 15.0, 14.8], "axis_of_b_in_HSE06": "0.98 0.16 -0.07"}, {"nucleus": "¹³C", "count": 2, "place_Å": "1.19 2.50 2.57", "from_the_nearest_atom_with_the_most_spin_Å": 2.82, "neighbours": "4 Si at 1.85 to 1.90 Å", "spin_on_each_atom": {"HSE06": 0.021, "DD-PBE0": 0.021, "r²SCAN": 0.021, "PBEsol": 0.023, "PBEsol on the mesh": 0.022}, "spin_in_its_sphere_in_HSE06": {"s": 0.002, "p": 0.011}, "isotropic_a_MHz": {"HSE06": 11.6, "DD-PBE0": 11.2, "r²SCAN": 12.6, "PBEsol": 10.3, "PBEsol on the mesh": 9.87}, "core's_part_of_a_in_HSE06_MHz": -2.06, "axial_b_MHz": {"HSE06": 2.46, "DD-PBE0": 2.52, "r²SCAN": 2.58, "PBEsol": 2.66, "PBEsol on the mesh": 2.55}, "principal_values_in_HSE06_MHz": [16.5, 9.23, 9.01], "axis_of_b_in_HSE06": "0.01 0.34 0.94"}], "agreement_between_methods": {"about": "Each is against HSE06. The overlap is 1 − Σ|s − s′|/Σ(|s| + |s′|) over all atoms, and is 1 where their spins are the same. The counts and the mean are over the shells above that have a principal value of 5 MHz or more in HSE06, and the mean is of the changes' sizes, in the principal value whose axis lies nearest to that of HSE06's largest.", "DD-PBE0": {"overlap_of_the_atoms'_spins": 0.98, "shells_with_the_same_sign_of_a": "7 of 7", "same_strongest_shell": true, "mean_change_in_the_largest_principal_value_percent": 4}, "r²SCAN": {"overlap_of_the_atoms'_spins": 0.99, "shells_with_the_same_sign_of_a": "7 of 7", "same_strongest_shell": true, "mean_change_in_the_largest_principal_value_percent": 12}, "PBEsol": {"overlap_of_the_atoms'_spins": 0.92, "shells_with_the_same_sign_of_a": "7 of 7", "same_strongest_shell": true, "mean_change_in_the_largest_principal_value_percent": 13}}, "host_crystal": {"space_group": "P6_3mc", "primitive_cell_Å": ["3.0779 0.0000 0.0000", "-1.5390 2.6655 0.0000", "0.0000 0.0000 10.0772"], "supercell_matrix": [[0, 4, 0], [2, -1, -1], [-5, -2, 0]], "nearest_image_Å": 12.3}, "run_times": ["a rough start in PBEsol or PBEsol+U, an HSE06 relaxation, and the couplings in HSE06 and then in the three other methods, and in PBEsol on a mesh, in VASP (161 atoms): 6,213 s on 16 vCPUs (AMD EPYC)."]}